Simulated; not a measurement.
{"formula": "C4H2O3", "space_group": "P2_12_12_1", "property": "spin–orbit splittings at the band edges", "method": {"name": "r²SCAN with spin–orbit coupling", "program": "dft", "known_error": "In our tests on 11 semiconductors with no atom heavier than tellurium, r²SCAN's split-off energies were typically 5% under the measured ones (in Carrier and Wei, arXiv:cond-mat/0403409), while its gaps are usually too narrow, and its spin splittings have had only one test against measurement (Sakano et al., arXiv:1205.3005)."}, "notes": ["The bands, and so the gap, were made self-consistent with spin–orbit coupling, with no atom moved.", "Coordinates of k are in the reciprocal axes of the conventional cell.", "The remaining notes are on the crystal's structure and ground state.", "In a crystal of molecules, the gap in r²SCAN+rVV10 was typically 35 to 45% narrower than by G₀W₀ in our tests."], "values": {"r²SCAN_gap_without_the_coupling_eV": 3.04, "r²SCAN_gap_with_the_coupling_eV": 3.04, "valence_top_at": "near k = (0, 0, 0.02)", "conduction_bottom_at": "near k = (0, 0.39, 0)", "valence_spin_splitting_meV": 0, "conduction_spin_splitting_meV": 0}, "structure": {"cell": {"a": 5.231, "b": 6.825, "c": 10.91}, "sites": [["C", "4a", 0.0573, 0.0499, 0.4762], ["C", "4a", 0.1222, 0.9403, 0.8359], ["C", "4a", 0.162, 0.1822, 0.2952], ["C", "4a", 0.1841, 0.019, 0.9436], ["H", "4a", 0.0491, 0.4562, 0.7179], ["H", "4a", 0.076, 0.1161, 1.0019], ["O", "4a", 0.0269, 0.6755, 0.1154], ["O", "4a", 0.0751, 0.514, 0.937], ["O", "4a", 0.1332, 0.2759, 0.2034]], "relaxed_in": "r²SCAN+rVV10", "starting_structure": "a measured one from the Crystallography Open Database"}, "ground_state": {"method": "r²SCAN+rVV10", "program": "dft", "energy_above_hull_meV_per_atom": 284, "magnetic_order": "none"}, "notes_on_the_results": {"notes": ["Without the coupling, neither edge is a threefold level that lies clear of the other bands, so no split-off energy is given.", "Spins at the valence edge: the band's two branches lie within 1 meV of each other. At Γ the level is fourfold, or nearly, so no one Rashba coefficient describes it.", "Spins at the conduction edge: the band's two branches lie within 1 meV of each other. The edge lies 0.106 Å⁻¹ from the zone-boundary point k = (0, 0.5, 0), where time reversal makes them meet, and 11 meV lower than the band there. That is more than the splitting, so the edge has been moved by something else, and no Rashba coefficient describes it.", "The remaining notes are on the crystal's structure and ground state.", "Its volume ends 6% smaller than in the measured structure from which it began. The calculation leaves out thermal and zero-point expansion."]}, "run_times": {"this_property": ["r²SCAN single point (36 atoms, 36 k-points): 16 s on 4 vCPUs (AMD EPYC).", "r²SCAN single point (36 atoms, 108 k-points): 7 s on 16 vCPUs (AMD EPYC).", "r²SCAN single point with band energies, 3 runs (36 atoms, 36 k-points): from 7 s (bands at 13 k-points) to 18 s (bands at 64 k-points) on 16 vCPUs (AMD EPYC), summing to 41 s.", "r²SCAN+SOC single point with band energies (36 atoms, 36 k-points, with a search for the band edges): 8.9 min on 16 vCPUs (Intel Xeon).", "Together these used 2.6 vCPU-hours."]}}